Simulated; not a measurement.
{"formula": "Sr3CoN3", "space_group": "P6_3/m", "property": "orbital make-up of the electronic states", "method": {"name": "r²SCAN, with Löwdin's projections of the states", "program": "our DFT code", "known_error": "In our tests on 61 crystals, our DFT code and VASP agreed within 0.05 eV on a centre and 1 point on a share nine times in ten, but another choice of orbitals often changes a share by 10 to 60% of itself, and typically moves a centre by 0.1 eV, or by 0.3 for an early metal's d and 0.7 for a metal's p."}, "notes": ["Our DFT code projects the states on free atoms' orbitals, made orthogonal by Löwdin's method, and our own script averages over energy, so counts and shares are approximate.", "A shell's centre is the mean energy of the middle 80% of its filled states, over all its element's atoms, and its marks are the means around their 10% and 90% points. Its count includes its share of the bonds, so a formally empty shell has one too.", "What a shell has below the lowest energy that is counted, as in the 2s bands of N, O and F, is left out, so its count can be short.", "Energies are from the valence-band top, and states are counted down to −12 eV. A shell may have gaps between its marks, so its centre is a mean and needn't be a level. Weight in a distant band can pull a mark far out, and the centre too.", "The shares of the highest filled and the lowest empty state are means over any states that are degenerate with them. Those within 0.3 eV can differ, since a flatter band nearby can outweigh that state.", "The rest of the states lies in shells that aren't named, such as most elements' outer s, or in no orbital, as between the atoms. Most metals' empty p shells aren't projected on, so their neighbours' counts and shares take in part of that weight.", "The empty d shell of Sr is projected on for the shares, and not for the counts.", "The d shell of Sr is wide enough to take in part of the neighbours' states, so its weight in the filled states can be too high.", "The remaining notes are on the crystal's structure and ground state.", "r²SCAN can choose the wrong magnetic order, or give one to a crystal that really has none."], "caution": "The crystal's structure or ground state is in some doubt; see the notes after the results.", "values": {"filled_shells": {"Co 3d": {"electrons_per_atom": 7.2, "centre_eV": -3.63, "lower_mark_eV": -5.2, "upper_mark_eV": -1.3}, "N 2p": {"electrons_per_atom": 4.6, "centre_eV": -2.46, "lower_mark_eV": -4.3, "upper_mark_eV": -0.9}}, "shares_within_0.3_eV_of_the_valence_band_top_percent": {"N 2p": 54, "Co 3d": 25, "Sr 4d": 16, "the rest": 6}, "shares_within_0.3_eV_of_the_conduction_band_bottom_percent": {"Sr 4d": 40, "Co 3d": 19, "N 2p": 14, "the rest": 27}, "shares_of_the_highest_filled_state_percent": {"N 2p": 59, "Co 3d": 24, "Sr 4d": 10, "the rest": 6}, "shares_of_the_lowest_empty_state_percent": {"Sr 4d": 43, "Co 3d": 18, "N 2p": 8, "the rest": 32}}, "structure": {"cell": {"a": 7.611, "c": 5.277}, "sites": [["Sr", "6h", 0.3649, 0.0777, 0.25], ["Co", "2c", "1/3", "2/3", 0.25], ["N", "6h", 0.1097, 0.6941, 0.25]], "relaxed_in": "r²SCAN", "starting_structure": "a calculated one from the Materials Project"}, "ground_state": {"method": "r²SCAN", "program": "our DFT code", "energy_above_hull_meV_per_atom": 0, "magnetic_order": "antiferromagnetic", "kind_of_order_is_decided_in_this_method": false}, "notes_on_the_results": {"notes": ["The remaining notes are on the crystal's structure and ground state.", "The magnetic order is undecided, since the states that were compared may fill their orbitals differently.", "Calculated moments can open a gap as narrow as this crystal's in one that is really a metal, as r²SCAN's do in TaSe₂, though a real gap may also be wider."]}, "run_times": {"this_property": ["Our DFT code, r²SCAN single point with density of states, 2 runs (28 atoms, 72 k-points, 440-point k-mesh for the density of states, spin-polarised): 3.5 to 3.8 min each on 16 vCPUs (AMD EPYC).", "Of these, the runs added for the analysis of the shells (methods run: r²SCAN) used 61 vCPU-minutes.", "Of these, the runs added for the analysis of the band edges (methods run: r²SCAN) used 56 vCPU-minutes.", "A calculation may also rest on runs that weren't added for it."]}}